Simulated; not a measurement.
{"formula": "La2Ru2Ga", "space_group": "Cmce", "property": "optical response and colour of a metal", "method": {"name": "r²SCAN", "program": "dft", "known_error": "In our tests on 21 metals, its reflectance near 633 nm missed the measured one by 4 percentage points in the median, but by 19 to 28 in copper, TiN and AuAl₂, and in an earlier test by 38 in VN."}, "notes": ["The spectrum is that of independent particles, without local fields or spin–orbit coupling. The free electrons' damping isn't calculated, but taken as 0.1 eV. The transitions between bands are smeared by 0.1 eV, and their lifetimes, which would smooth peaks and dips, are left out.", "A reflectance is a flat surface's at normal incidence, and the colour is that of its mirror reflection in daylight. They and ε are means over polarisations. The film is free-standing and has that mean ε, and the sunlight is AM1.5G. The sphere is far smaller than the wavelength, and a value for a range is a mean over photon energy.", "r²SCAN misplaces the f levels of La, so the transitions from or to them are unreliable.", "The lowest plasmon is taken as the first energy at which ε₁ rises through zero with an ε₂ under 2, or under 5 if that zero is sharp. The strongest peak of energy loss can lie far higher. Over 8 eV ε₁ often grazes zero, so the plasmon can be many eV wide, and another zero could have counted. Its energy hasn't been tested against measurement."], "values": {"unscreened_plasma_energy_of_free_electrons_eV": 2.97, "least_unscreened_plasma_energy_over_polarisations_eV": 2.75, "polarisation_of_plasmon_and_onset": "along b", "lowest_plasmon_eV": 11.33, "interband_onset_eV": null, "reflectance_percent": {"450 nm": 55, "550 nm": 55, "633 nm": 57, "650 nm": 58}, "permittivity_at_633_nm": {"ε1": 2.4, "ε2": 28}, "interband_ε2": {"0.5 eV": 30, "0.75 eV": 31, "1 eV": 32, "1.25 eV": 32, "1.5 eV": 31, "2 eV": 26, "3 eV": 19, "5 eV": 7.5}, "colour_CIELAB": {"L*": 79, "a*": 1, "b*": 0, "C*": 1}, "sunlight_absorbed_by_an_opaque_piece_percent": 44, "daylight_through_a_10_nm_film_percent": 18, "width_of_hyperbolic_range_eV": 0.0, "absorption_of_a_small_sphere_in_water_um2_per_um3": {"400 to 700 nm": 11, "700 to 1350 nm": 3.7}, "mean_interband_ε2_from_800_to_2500_nm": 32}, "structure": {"cell": {"a": 6.011, "b": 10.55, "c": 6.929}, "sites": [["La", "8f", 0, 0.1577, 0.4238], ["Ru", "8e", 0.25, 0.398, 0.25], ["Ga", "4a", 0, 0, 0]], "relaxed_in": "r²SCAN", "starting_structure": "a calculated one, made by putting other elements into a structure from the Materials Project or the Crystallography Open Database and relaxing it with the learned potential PET-OMat"}, "ground_state": {"method": "r²SCAN", "program": "dft", "energy_above_hull_meV_per_atom": 14, "magnetic_order": "none"}, "notes_on_the_results": {"notes": ["The free electrons' plasma energy is 2.97 eV (2.8 along a, 3.3 along b and 2.7 along c). The plasmon is given for light polarised along b, where the crystal conducts best. That polarisation's ε₁ first rises through zero at 0.65 eV, but with an ε₂ of 22 that is too damped to count as a plasmon. The lowest zero that is sharp, or has little loss, is the plasmon at 11.33 eV.", "For light polarised along b, the ε₂ of the transitions between bands is already over 1 at 0.3 eV, the lowest energy that is looked at, so no onset is given. A clear window, in which it stays under 1 just above the plasmon, is looked for only where the plasmon lies under 5 eV.", "At 633 nm, depending on the polarisation, it reflects 56% along a, 53% along b and 62% along c, a contrast of 9 points.", "The absorption of a small sphere of it in water has no strong, clear peak between 0.5 and 5 eV, but rises to 72 μm² per μm³ by 5 eV. The sphere's plasmon needs ε₁ near −3.5 and a small ε₂.", "From 2.44 eV to 3.57 eV, ε₁ is negative for one polarisation and positive for another, and that is the widest of several such stretches. But to count as hyperbolic it has to be larger in size than ε₂ in both, and no such range is 0.05 eV wide. Within that stretch it comes nearest at 3.04 eV, where ε is −2.2 + 18i along a, 1.4 + 14i along b and −6.7 + 24i along c."]}, "run_times": {"this_property": ["r²SCAN single point with independent-particle optics (10 atoms, 300 k-points, 199 bands, k·p interpolation between the k-points): 3.6 min on 4 vCPUs (AMD EPYC)."]}}